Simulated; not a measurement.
{"film": "amorphous In–Ga–Zn oxide (In:Ga:Zn = 2:3:1)", "defect": "two H in an oxygen vacancy", "method": "Plane-wave PAW DFT in VASP 6.6.1, with the potentials In_d, Ga_d_GW, Zn, O and H, at 450 eV, in a periodic amorphous cell of about 72 metal atoms, made self-consistent at the one k-point (¼, ¼, ¼). Each run begins with a rough one in PBEsol, which in a charged cell gives a BRMIX warning, as it starts from neutral atoms. Every run is a single point at a structure that r²SCAN relaxed in our DFT code, in a cell that a learned potential had quenched. A defect's structure is a minimum from a search about one site. It needn't be the lowest there, nor its charge the stable one. The cell has one defect for about 100 O, and a uniform background cancels any charge. Its O are matched to the perfect film's by the least movement, which also names any vacant site, and a distance from the defect is from the nearest of that site and its H. r²SCAN and LAK are meta-GGAs, and HSE06 is a screened hybrid. A shift is a core electron's binding energy, as XPS sees it, less its element's mean in the perfect cell. An initial-state shift has no hole, and is that of the depth of r²SCAN's 1s level, for the metals too. A shift with the hole comes from the cost in total energy of taking an electron from one atom's O 1s, In 3d, Ga 2p or Zn 2p shell and out of the cell, while the valence electrons relax, without spin, and the atoms and the other core electrons are held. That cost less the 1s level's depth is set against its mean over eight O, or two atoms of that metal, drawn at random from the perfect cell, and the difference is added to the initial-state shift. A defect's cell is aligned with the perfect one on the levels of the half of the atoms that lie furthest from the defect. The atoms described are any hydroxyl's O, the nearest metal to any H on metal and, where electrons are trapped, the nearby metal or pair of metals whose spheres gain most s electrons in r²SCAN. Beside an H, those must also match the metals that hold the electrons in our DFT code. If that leaves no O or no metal, the most changed one is added, which is that within 4 Å whose 1s level the defect moves most, up or down. In, Ga and Zn count as bonded to O within 2.65, 2.35 and 2.5 Å, and to H within 2.45, 2.2 and 2.25, and H to O within 1.3.", "film's_making": "The film is modelled by 8 cubic, periodic and stoichiometric cells of 174 atoms, with no surface and no hydrogen of their own. A learned potential cooled each from a melt, at 10 K/ps from 1,900 to 700 K, at no pressure. r²SCAN relaxed the cells to zero pressure, though a cube keeps a shear stress of about 1 GPa, and aged them: it put a vacancy (neutral, and +2) or a proton at each O, or a hydride beside each metal atom, relaxed, undid that and relaxed again, and kept any form that was over 0.04 eV lower with no O–O or metal–metal bond. A wider search can still find lower ones. A sputtered or ALD film isn't made so, and its structure may differ.", "known_errors": "An initial-state shift can have the wrong sign beside a defect: in our first 450 or so defects, r²SCAN's hole added 0.4 to 1.0 eV at a hydroxyl, and took 0.3 to 1.0 eV from a metal with trapped electrons, 0.2 ± 0.1 from a hydride's metal and 0.1 ± 0.2 from an O beside a vacancy. Beside a charged defect that was alone, with no free carriers, the shifts would be roughly 0.2 eV higher for each positive charge and lower for each negative one, which can be 100% of them, and that isn't added. The few drawn atoms leave the zero of the shifts with a hole unsure by about 0.04 eV, or 8% of a shift of 0.5 eV. In five defects' cells, a cutoff of 600 eV or four k-points moved r²SCAN's shifts by at most 0.01 eV, or 2% of their mean size. Between gases, such shifts were within about 5% of those of PySCF with all electrons, though each metal had only two or three gases. No larger cell was tried, and no second code has repeated a film.", "lab_check": "Against hydroxyls' measured O 1s shifts in eight crystalline hydroxides and oxyhydroxides, r²SCAN's were 14% (0.16 eV) off on average, mostly too small, which passes our bar of 25%. LAK's and HSE06's were 12% off. In amorphous InGaZnO₄, ZnGa₂O₄ and ZnAl₂O₄, seven separations of O 1s from a metal's line, less the same in that metal's own oxide, were 92% (0.23 eV) off in r²SCAN, which misses that bar, though the sources themselves scatter by 0.1 to 0.3 eV. The shifts of metal–metal bonds in GaSe and InSe had the right sign and were 33% too small, but are too few for a test. No shift at a vacancy or a hydride was checked.", "series": "XPS shifts: pairs of H in oxygen vacancies in amorphous In–Ga–Zn oxide (In:Ga:Zn = 2:3:1)", "cell": {"name": "cell 3, site 127", "atoms_with_no_defect": "In24 Ga36 Zn12 O102", "side_Å": 12.95, "film's_density_g/cm³": 5.81}, "charge": "0", "hydrogen_is": "two H on metals", "metals_about_the_vacant_site_in_the_perfect_film": "InGa2Zn", "atoms_within_4_Å_of_the_defect_or_described_below,_by_their_numbers_in_this_cell,_xyz_in_Å": "the vacant site: 0.30 0.30 0.71; H 173: 0.00 0.00 0.00; H 174: 1.33 0.73 1.35; Ga 44: -1.45 0.04 -0.54; Ga 37: 0.50 2.01 1.74; In 4: 1.67 -0.93 -0.68; O 75: 2.03 3.09 0.96; O 126: -0.32 1.16 3.20; O 87: 0.32 -0.80 -2.37; O 92: -1.03 2.46 0.62; O 86: 0.52 -2.52 0.19; O 158: -2.48 0.28 1.02; O 153: 2.79 0.83 -1.02; Zn 67: -0.47 -0.70 3.22; O 171: -1.72 1.35 -1.84; O 103: 2.96 -1.71 0.85; O 143: -2.40 -1.46 -1.05; Ga 29: 2.31 2.64 -0.83; O 72: 3.41 0.00 3.53; O 74: 1.07 -1.86 3.06; O 166: 0.76 2.50 -1.77; Zn 62: 4.31 -0.61 1.89; Ga 50: -0.87 3.06 -1.16; In 2: 0.13 1.02 -3.34; O 94: 0.04 3.73 2.59; In 6: -1.18 -3.24 -0.68; Ga 40: 2.19 -1.09 4.30; Ga 24: 1.61 -2.97 1.62; Ga 46: -2.97 2.15 1.13; Ga 51: 2.66 4.24 2.22; In 12: -3.26 -1.60 1.60", "atoms": [{"line": "O 1s of atom 75", "is": "the most changed O within 4 Å", "neighbours_(and_how_many_O_each_metal_has)": "Ga at 1.82 Å (4 O), Ga at 1.86 Å (4 O), Ga at 2.03 Å (4 O)", "from_the_defect_Å": 2.49, "in_the_perfect_film": "Ga at 1.87 Å (4 O), Ga at 1.90 Å (4 O), Ga at 1.91 Å (5 O)", "moved_from_there_Å": 0.32, "initial-state_shift_in_r²SCAN_eV": 0.14, "of_which_the_change_from_the_perfect_film_eV": -0.68, "shift_with_the_hole_eV": {"r²SCAN": 0.3, "LAK": 0.33, "HSE06": 0.3}}, {"line": "Ga 2p of atom 44", "is": "the nearest metal to an H on metal", "neighbours": "O at 1.85, 1.87 and 1.88 Å; H at 1.55 Å; nearest metal Ga at 2.95 Å", "from_the_defect_Å": 1.55, "in_the_perfect_film": "O at 1.83, 1.88, 1.88 and 1.88 Å; nearest metal Ga at 3.01 Å", "moved_from_there_Å": 0.47, "initial-state_shift_in_r²SCAN_eV": -0.07, "of_which_the_change_from_the_perfect_film_eV": 0.01, "shift_with_the_hole_eV": {"r²SCAN": -0.29, "LAK": -0.27, "HSE06": -0.32}}, {"line": "Ga 2p of atom 37", "is": "the nearest metal to an H on metal", "neighbours": "O at 1.88, 1.95, 1.97 and 2.03 Å; H at 1.58 Å; nearest metal Ga at 2.99 Å", "from_the_defect_Å": 1.58, "in_the_perfect_film": "O at 1.85, 1.91, 1.92, 1.96 and 2.02 Å; nearest metal Zn at 2.90 Å", "moved_from_there_Å": 0.17, "initial-state_shift_in_r²SCAN_eV": -0.22, "of_which_the_change_from_the_perfect_film_eV": -0.46, "shift_with_the_hole_eV": {"r²SCAN": -0.31, "LAK": -0.29, "HSE06": -0.33}}], "other_atoms_within_4_Å": {"columns": "the atom (and its neighbours), its distance from the defect in Å, its initial-state shift in r²SCAN, and the change in that from the perfect film, in eV", "rows": ["In 4 (5 O and 1 H, was 6 O) 2.03 0.21 0.45", "O 126 (Ga2Zn) 2.51 -0.21 -0.31", "O 87 (In2Ga) 2.52 -0.11 -0.07", "O 92 (Ga4) 2.54 0.05 -0.11", "O 86 (In2Ga) 2.58 -0.22 0.24", "O 158 (InGa2) 2.69 -0.28 0.26", "O 153 (InGa2) 2.79 0.26 0.03", "Zn 67 (4 O) 2.82 0.24 0.22", "O 171 (InGa3) 2.86 0.14 -0.17", "O 103 (InGaZn2) 2.98 0.04 0.17", "O 143 (InGa2, was In2Ga) 3.00 -0.08 0.42", "Ga 29 (4 O) 3.06 0.00 -0.14", "O 72 (InGaZn) 3.11 -0.43 0.12", "O 74 (Ga2Zn) 3.12 0.07 0.16", "O 166 (InGa2) 3.16 -0.24 -0.17", "Zn 62 (5 O) 3.32 -0.43 0.10", "Ga 50 (5 O) 3.38 0.02 -0.18", "In 2 (6 O) 3.49 -0.42 -0.05", "O 94 (Ga3) 3.49 -0.06 -0.05", "In 6 (6 O) 3.51 -0.40 0.14", "Ga 40 (4 O) 3.57 -0.51 0.07", "Ga 24 (5 O) 3.65 -0.08 0.24", "Ga 46 (5 O) 3.77 -0.40 0.11", "Ga 51 (4 O) 3.85 0.34 -0.21", "In 12 (5 O, was 6 O) 3.97 0.39 0.37"]}, "initial-state_shifts_in_r²SCAN_of_the_cell's_101_O": {"mean_change_from_the_perfect_film_of_the_14_within_4_Å_eV": -0.01, "greatest_eV": {"here": 0.92, "at_the_same_sites_in_the_perfect_film": 0.82}, "number_over_+0.8_eV": {"here": 2, "at_the_same_sites_in_the_perfect_film": 3}}, "mean_seconds_for_one_hole_on_16_vCPUs,_with_the_last_two_starting_from_r²SCAN's_orbitals": {"the start in PBEsol": 307, "r²SCAN": 434, "LAK": 538, "HSE06": 2931}, "run_times": ["r²SCAN ground state, with core levels and field gradients, in VASP, 2 runs (174 to 175 atoms): 784 to 870 s each on 16 vCPUs (AMD EPYC).", "single points with a core hole in r²SCAN, then LAK, then HSE06, in VASP, 3 runs (175 atoms): 3,017 to 5,251 s each on 16 vCPUs (AMD EPYC, Intel Xeon).", "LAK ground state, with core levels and field gradients, in VASP (175 atoms): 1,002 s on 16 vCPUs (AMD EPYC).", "HSE06 ground state, with core levels and field gradients, in VASP (175 atoms): 2,976 s on 16 vCPUs (Intel Xeon)."]}